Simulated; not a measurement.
{"material": "amorphous SiO₂/largely crystalline HfO₂ with an oxide layer of 75% Ce and 25% Ga", "family": "dipole layers between amorphous silica and largely crystalline hafnia", "design": {"dopant": "Ce", "codopant": "Ga", "share": 25}, "added_cations_1e14_per_cm2": {"Ce": 5.44, "Ga": 1.81}, "method": "Learned potentials made this structure. NEP89 quenched the two films, and PET-MAD relaxed them, and then, with every mass set to 25 u, melted the middle of the stack at 5000 K, held it at 3200 K for 4.5 ps, cooled it to 1400 K in 9 ps and then to 100 K, and relaxed it. r²SCAN at 500 eV (PAW, Γ point, dipole correction) then relaxed it for up to 12 steps, towards 0.12 eV/Å. Atoms tagged 0 stayed where the potentials put them, and those tagged 2 moved as one body. The undoped stacks' and crystalline oxides' values were calculated beforehand in the DFT code, with the same PAW files. A threshold shift is the vacuum step of a blank, which is the same stack with a layer of HfO₂, less this stack's.", "check_against_measurements": "This method missed its check: for six elements, differences between mean shifts were 0.32 V off, where 0.25 was allowed and predicting no change gives 0.44. That supports a large change's direction, and not its size. The other quantities are unchecked. No measured shift was compared for Ce. No measured shift was compared for Ga.", "limits": "There is no silicon channel, gate metal or fixed charge, and the layer was put at the interface by hand. The potentials have no explicit long-range electrostatics. PET-MAD's energies favour large dipoles more than r²SCAN's do, so it probably exaggerates differences between layers. The slab's free faces can set its gap. The melt's height is fixed by an assumed volume for each oxide, which the added thickness mostly repeats.", "note": "This is one small glass. Its step scatters from glass to glass by 0.6 to 1.2 V, depending on the layer, so only the mean of many is a prediction. A state's shares are as the DFT code divides it among the atoms, and another division would give other shares.", "zero_of_the_shifts": "The blank only adds HfO₂ to HfO₂, which should shift nothing, yet its vacuum step lies 0.26 ± 0.05 V from that of the stack with no layer, for an unknown cause. So the zero of these shifts is unsure by about that much, and those from the blank were mostly more negative than the measured ones.", "threshold_shift_of_all_cells_V": {"mean": -0.463, "standard_error": 0.065, "cells": 123, "mean_from_the_stack_with_no_layer": -0.201}, "r2SCAN": {"vacuum_step_hafnia_less_silica_eV": -1.371, "slab_gap_eV": 1.407, "highest_filled_state_shares": {"O": 0.88, "Si": 0.0, "Hf": 0.03, "Ce": 0.07, "Ga": 0.02}, "lowest_empty_state_shares": {"O": 0.05, "Si": 0.0, "Hf": 0.0, "Ce": 0.95, "Ga": 0.0}, "threshold_shift_V": -0.49, "largest_force_left_eV_per_angstrom": 0.106, "dopants": {"Ce": {"effective_coordination_number": 5.6, "oxygen_bond_angstrom": 2.265, "share_of_its_oxygens_on_Si": 0.37, "share_of_its_oxygens_on_Hf": 0.63}, "Ga": {"effective_coordination_number": 3.9, "oxygen_bond_angstrom": 1.872, "share_of_its_oxygens_on_Si": 0.5, "share_of_its_oxygens_on_Hf": 0.62}}, "Si_O_Si_bridges": 41, "oxygens_on_one_Si": 15, "O_O_bonds": 0}, "structure_from_the_learned_potentials": {"cell_angstrom": [10.5, 10.5, 29.0], "elements": "O O O O Si O Si O O O O O Si O O Si Si Si O Si Si O O O Si O Si O O Si O O O Si O O O O O Si Si O O Si O O O O O Si Si O O O O O O Si Si O Si O O O Si Si O O Si O O Si O Hf Hf O O O O O O O O O O O O Hf O O Hf Hf O O O Hf Hf O O Hf O Hf Hf O Hf Hf Hf Hf O O Hf O Hf O O O O O O O O O O Hf O O O O Hf Hf Hf Hf O O O O Hf O Hf O O Hf O O Ce O O O Ce Ce O Ce O O O Ga O O O O O O Ce Ga O O Ce", "tags": "01001111001000010100011011110001001000001110110010001011111100011010110121211222221112211222122211121112112111222212111121112122211212222221211111111111111111111111111", "positions_angstrom": [[7.958, 3.794, 7.543], [6.283, 8.696, 9.903], [5.118, 6.359, 5.243], [9.864, 5.05, 5.992], [2.86, 9.83, 9.374], [0.832, 2.916, 9.718], [4.492, 3.489, 10.244], [4.434, 0.084, 12.839], [9.252, 0.925, 7.694], [0.346, 1.408, 5.561], [4.504, 2.082, 11.044], [6.62, 9.999, 7.557], [1.799, 3.466, 8.505], [5.679, 4.941, 7.332], [5.818, 0.955, 5.384], [1.58, 7.77, 11.147], [1.825, 1.175, 6.239], [7.253, 7.677, 18.038], [1.164, 7.209, 6.45], [4.845, 2.131, 5.935], [5.746, 4.946, 5.699], [5.995, 3.684, 9.582], [8.556, 3.117, 12.036], [1.703, 10.051, 6.244], [1.081, 1.404, 10.311], [2.684, 4.482, 16.069], [6.827, 7.662, 11.02], [7.271, 8.469, 12.341], [5.318, 7.782, 7.572], [0.31, 5.913, 7.024], [3.46, 8.271, 5.898], [4.27, 4.562, 11.413], [8.858, 8.914, 8.723], [5.643, 9.071, 8.506], [3.883, 6.117, 13.558], [2.117, 8.838, 8.323], [7.311, 4.863, 5.234], [4.976, 3.59, 5.183], [1.847, 2.175, 7.527], [2.095, 8.552, 6.725], [9.397, 7.483, 9.346], [0.418, 0.112, 14.537], [8.188, 0.906, 10.217], [9.296, 1.217, 6.065], [8.456, 0.4, 15.305], [3.296, 3.686, 9.139], [4.357, 10.012, 8.824], [9.771, 6.56, 8.049], [8.157, 6.957, 10.303], [6.4, 3.652, 8.016], [5.002, 7.804, 5.972], [8.697, 2.614, 5.489], [0.311, 7.52, 10.176], [8.28, 0.032, 5.515], [0.054, 0.218, 9.831], [9.014, 0.628, 12.796], [2.7, 6.583, 11.271], [9.116, 0.076, 9.095], [8.149, 1.57, 11.76], [1.012, 8.09, 12.618], [6.719, 10.214, 5.92], [3.318, 1.574, 5.661], [5.481, 2.404, 7.445], [2.505, 9.09, 10.794], [9.621, 1.02, 14.29], [8.514, 4.124, 6.046], [2.445, 0.849, 9.61], [6.064, 8.851, 5.295], [5.042, 1.542, 12.488], [7.2, 9.241, 17.076], [1.253, 4.799, 7.756], [4.137, 6.06, 11.944], [6.263, 2.366, 21.994], [9.041, 9.321, 19.598], [7.728, 2.363, 23.386], [2.08, 9.879, 16.975], [10.2, 4.158, 20.134], [1.01, 5.866, 21.997], [1.01, 9.37, 21.993], [1.013, 2.369, 22.003], [8.986, 9.379, 21.796], [3.774, 7.62, 23.752], [4.817, 2.584, 13.715], [4.405, 7.601, 20.192], [4.57, 9.441, 17.985], [6.58, 4.112, 23.816], [3.737, 9.38, 21.797], [1.217, 0.574, 18.384], [2.522, 3.966, 19.526], [3.772, 4.118, 23.763], [5.15, 7.614, 22.287], [7.732, 5.863, 23.385], [5.344, 8.426, 15.029], [1.335, 7.619, 23.806], [8.988, 2.367, 21.804], [5.144, 0.616, 22.286], [6.114, 4.393, 18.362], [5.435, 0.569, 16.191], [10.257, 0.516, 20.135], [10.394, 0.619, 22.288], [2.518, 0.779, 19.899], [8.956, 6.292, 15.763], [3.626, 9.424, 19.769], [6.585, 7.614, 23.812], [3.851, 9.619, 15.962], [6.15, 0.26, 18.175], [7.732, 9.368, 23.382], [3.763, 2.35, 19.566], [10.497, 2.216, 18.117], [10.118, 9.736, 17.777], [2.482, 5.866, 23.382], [6.26, 9.365, 21.997], [2.481, 2.367, 23.391], [9.02, 4.118, 23.76], [3.137, 7.498, 16.452], [1.328, 0.616, 23.815], [5.052, 0.538, 20.068], [7.885, 3.789, 19.074], [7.083, 8.755, 19.357], [2.716, 8.781, 14.394], [9.019, 0.616, 23.761], [7.914, 0.797, 19.065], [4.986, 4.17, 20.109], [9.116, 5.779, 19.392], [6.577, 0.616, 23.812], [4.635, 5.805, 18.075], [3.77, 0.619, 23.759], [1.332, 4.12, 23.817], [10.397, 7.619, 22.284], [9.153, 2.348, 19.623], [1.474, 7.968, 17.518], [10.396, 4.116, 22.292], [9.934, 7.568, 20.19], [8.987, 5.869, 21.8], [9.024, 7.62, 23.753], [3.74, 5.864, 21.8], [2.481, 9.371, 23.381], [3.737, 2.371, 21.805], [5.144, 4.112, 22.291], [3.088, 0.85, 15.074], [6.261, 5.862, 22.0], [3.493, 5.815, 19.681], [1.832, 6.269, 18.591], [1.766, 8.956, 19.279], [4.218, 2.505, 15.786], [7.142, 6.222, 19.067], [0.377, 7.312, 15.967], [10.401, 5.444, 14.158], [4.847, 6.173, 15.797], [6.842, 9.537, 14.093], [9.817, 2.589, 14.549], [1.291, 4.089, 17.636], [5.361, 2.358, 18.214], [8.909, 7.565, 17.948], [1.249, 1.403, 11.9], [8.959, 9.434, 16.359], [6.874, 6.7, 16.699], [9.757, 5.208, 17.474], [5.655, 4.209, 16.342], [6.652, 1.229, 12.356], [5.52, 6.773, 11.444], [8.573, 8.18, 15.035], [2.116, 10.378, 13.206], [9.08, 3.995, 13.648], [7.945, 5.047, 14.632], [2.653, 2.09, 17.723], [1.63, 6.725, 14.27]]}, "structure_after_r2SCAN": {"cell_angstrom": [10.5, 10.5, 29.0], "elements": "O O O O Si O Si O O O O O Si O O Si Si Si O Si Si O O O Si O Si O O Si O O O Si O O O O O Si Si O O Si O O O O O Si Si O O O O O O Si Si O Si O O O Si Si O O Si O O Si O Hf Hf O O O O O O O O O O O O Hf O O Hf Hf O O O Hf Hf O O Hf O Hf Hf O Hf Hf Hf Hf O O Hf O Hf O O O O O O O O O O Hf O O O O Hf Hf Hf Hf O O O O Hf O Hf O O Hf O O Ce O O O Ce Ce O Ce O O O Ga O O O O O O Ce Ga O O Ce", "tags": "01001111001000010100011011110001001000001110110010001011111100011010110121211222221112211222122211121112112111222212111121112122211212222221211111111111111111111111111", "positions_angstrom": [[7.958, 3.794, 7.543], [6.277, 8.676, 9.899], [5.118, 6.359, 5.243], [9.864, 5.05, 5.992], [2.867, 9.807, 9.382], [0.879, 2.919, 9.751], [4.518, 3.396, 10.131], [4.241, -0.088, 12.408], [9.252, 0.925, 7.694], [0.346, 1.408, 5.561], [4.623, 1.948, 10.81], [6.62, 9.999, 7.557], [1.799, 3.466, 8.505], [5.679, 4.941, 7.332], [5.818, 0.955, 5.384], [1.54, 7.692, 11.089], [1.825, 1.175, 6.239], [7.494, 7.14, 17.736], [1.164, 7.209, 6.45], [4.845, 2.131, 5.935], [5.746, 4.946, 5.699], [6.032, 3.713, 9.574], [8.595, 2.808, 11.939], [1.703, 10.051, 6.244], [1.074, 1.394, 10.34], [2.978, 3.827, 15.89], [6.797, 7.548, 10.926], [7.257, 8.228, 12.297], [5.318, 7.782, 7.572], [0.31, 5.913, 7.024], [3.46, 8.271, 5.898], [4.19, 4.398, 11.33], [8.858, 8.914, 8.723], [5.643, 9.071, 8.506], [3.995, 5.834, 13.435], [2.117, 8.838, 8.323], [7.311, 4.863, 5.234], [4.976, 3.59, 5.183], [1.847, 2.175, 7.527], [2.095, 8.552, 6.725], [9.366, 7.467, 9.312], [0.434, -0.228, 14.529], [8.108, 0.709, 10.186], [9.296, 1.217, 6.065], [8.584, 0.128, 15.336], [3.333, 3.662, 9.038], [4.357, 10.012, 8.824], [9.771, 6.56, 8.049], [8.118, 6.869, 10.192], [6.4, 3.652, 8.016], [5.002, 7.804, 5.972], [8.697, 2.614, 5.489], [0.291, 7.465, 10.116], [8.28, 0.032, 5.515], [0.029, 0.245, 9.828], [8.98, 0.338, 12.792], [2.651, 6.487, 11.322], [9.113, 0.044, 9.066], [8.114, 1.282, 11.738], [0.919, 7.982, 12.54], [6.719, 10.214, 5.92], [3.318, 1.574, 5.661], [5.481, 2.404, 7.445], [2.486, 8.985, 10.754], [9.678, 0.743, 14.247], [8.514, 4.124, 6.046], [2.428, 0.809, 9.647], [6.064, 8.851, 5.295], [5.016, 1.308, 12.251], [7.503, 8.742, 16.772], [1.253, 4.799, 7.756], [4.149, 5.903, 11.819], [6.541, 1.756, 21.668], [9.267, 8.75, 19.318], [8.006, 1.753, 23.06], [2.286, 9.285, 16.735], [10.477, 3.562, 19.781], [1.288, 5.256, 21.671], [1.288, 8.76, 21.668], [1.29, 1.759, 21.677], [9.264, 8.769, 21.47], [4.052, 7.01, 23.427], [4.731, 2.314, 13.492], [4.702, 6.992, 19.861], [4.844, 8.89, 17.646], [6.858, 3.502, 23.49], [4.015, 8.77, 21.471], [1.493, 0.001, 18.149], [2.792, 3.368, 19.266], [4.05, 3.508, 23.437], [5.428, 7.004, 21.961], [8.01, 5.253, 23.059], [5.506, 7.902, 14.795], [1.613, 7.009, 23.48], [9.266, 1.757, 21.478], [5.422, 0.006, 21.96], [6.383, 3.82, 18.044], [5.677, -0.027, 15.789], [10.524, -0.069, 19.832], [10.672, 0.009, 21.962], [2.82, 0.172, 19.637], [9.186, 5.896, 15.52], [3.945, 8.822, 19.455], [6.863, 7.004, 23.486], [4.004, 9.076, 15.675], [6.416, -0.283, 17.831], [8.01, 8.758, 23.056], [4.036, 1.749, 19.268], [10.748, 1.617, 17.818], [10.41, 9.134, 17.562], [2.76, 5.256, 23.056], [6.537, 8.755, 21.671], [2.759, 1.757, 23.065], [9.298, 3.508, 23.434], [3.288, 6.935, 16.151], [1.606, 0.006, 23.489], [5.354, -0.05, 19.739], [8.151, 3.206, 18.745], [7.313, 8.177, 19.05], [2.892, 8.38, 14.074], [9.297, 0.006, 23.435], [8.177, 0.196, 18.763], [5.267, 3.572, 19.781], [9.362, 5.195, 19.081], [6.855, 0.006, 23.486], [4.881, 5.229, 17.76], [4.048, 0.009, 23.433], [1.61, 3.51, 23.492], [10.675, 7.009, 21.958], [9.398, 1.756, 19.309], [1.67, 7.38, 17.326], [10.674, 3.506, 21.966], [10.207, 6.977, 19.842], [9.265, 5.259, 21.474], [9.302, 7.01, 23.427], [4.018, 5.254, 21.474], [2.759, 8.761, 23.055], [4.015, 1.761, 21.479], [5.422, 3.502, 21.965], [3.248, 0.349, 14.906], [6.539, 5.252, 21.675], [3.765, 5.212, 19.384], [2.09, 5.658, 18.322], [2.08, 8.359, 19.037], [4.404, 2.019, 15.591], [7.396, 5.637, 18.718], [0.584, 6.884, 15.726], [10.519, 5.103, 13.916], [5.071, 5.667, 15.529], [7.056, 9.17, 14.161], [9.927, 2.304, 14.444], [1.508, 3.511, 17.409], [5.622, 1.768, 17.868], [9.139, 6.99, 17.626], [1.224, 1.336, 11.93], [9.326, 9.059, 16.086], [7.056, 6.265, 16.384], [10.031, 4.68, 17.167], [5.925, 3.674, 16.046], [6.617, 0.951, 12.308], [5.473, 6.629, 11.235], [8.86, 7.825, 14.782], [2.136, 10.178, 13.085], [9.22, 3.684, 13.462], [8.058, 4.731, 14.41], [2.905, 1.501, 17.481], [1.76, 6.483, 13.963]]}, "run_times": ["melt and quench of 2 cells with the learned potential PET-MAD, 64 runs (167 atoms): 2,063 to 5,001 s each on 4 vCPUs (AMD EPYC, Intel Xeon).", "r²SCAN relaxation, 128 runs (167 atoms): 434 to 13,799 s each on 16 vCPUs (AMD EPYC, Intel Xeon).", "HSE06 single point, 4 runs (167 atoms): 563 to 1,136 s each on 16 vCPUs (AMD EPYC, Intel Xeon)."]}